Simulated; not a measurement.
{"formula": "IrAl", "space_group": "Pm-3m", "property": "core-level shift in X-ray photoemission", "of": {"line": "Ir 4f", "reference": "iridium, in space group 225"}, "method": {"name": "r²SCAN without spin–orbit coupling, with a core electron lifted to the Fermi level on one atom in a supercell of 32 atoms, and the valence electrons relaxed (ΔSCF). Our own script subtracts the reference crystal's result", "program": "VASP 6.6.1", "known_error": "In our tests on 43 lines of metals it missed the measured shifts by 0.3 eV on average, and Pd's and Pt's in intermetallics were about 0.6 too high."}, "notes": ["A positive shift is a higher binding energy than the reference's. The initial-state part is from the level's depth in the ground state, and the screening part is positive where the hole is screened less well than in the reference. Satellites, vibrations and surfaces are left out.", "The level's depth is from the crystal's own cell, and the screening part from two runs of the supercell with the same settings, with the hole and without. There the hole's atom is a species of its own, and the others may have softer PAW files.", "The reference was calculated at its measured structure."], "structure": {"cell": {"a": 2.993}, "sites": [["Ir", "1a", 0, 0, 0], ["Al", "1b", 0.5, 0.5, 0.5]], "relaxed_in": "r²SCAN", "starting_structure": "a calculated one from the Materials Project"}, "values": {"binding_energy_from_the_fermi_level_eV": 60.97, "binding_energy_shift_eV": 0.17, "initial_state_part_eV": -0.06, "screening_part_eV": 0.23, "counted_from": "the Fermi level", "reference_counted_from": "the Fermi level"}, "ground_state": {"method": "r²SCAN", "program": "our DFT code", "energy_above_hull_meV_per_atom": 0, "magnetic_order": "none"}, "run_times": {"this_property": ["VASP, r²SCAN ground state with its core levels, 2 runs: 13 s (1 atom, 24×24×24 k-mesh) and 18 s (2 atoms, 8,788 k-points) on 16 vCPUs (AMD EPYC).", "VASP, r²SCAN ΔSCF core-level binding energy from a ground state and a core-hole run, 2 runs (4×4×4 k-mesh): 3.5 min (32 atoms) and 4.0 min (27 atoms) on 16 vCPUs (Intel Xeon).", "Together these used 2.1 vCPU-hours.", "Its runs, timed or not, include those on its reference."]}}